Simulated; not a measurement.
{"material": "amorphous SiO₂/largely crystalline HfO₂ with an oxide layer of 75% Al and 25% Ge", "family": "dipole layers between amorphous silica and largely crystalline hafnia", "design": {"dopant": "Ge", "codopant": "Al", "share": 75}, "added_cations_1e14_per_cm2": {"Al": 5.44, "Ge": 1.81}, "method": "Learned potentials made this structure. NEP89 quenched the two films, and PET-MAD relaxed them, and then, with every mass set to 25 u, melted the middle of the stack at 5000 K, held it at 3200 K for 4.5 ps, cooled it to 1400 K in 9 ps and then to 100 K, and relaxed it. r²SCAN at 500 eV (PAW, Γ point, dipole correction) then relaxed it for up to 12 steps, towards 0.12 eV/Å. Atoms tagged 0 stayed where the potentials put them, and those tagged 2 moved as one body. The undoped stacks' and crystalline oxides' values were calculated beforehand in the DFT code, with the same PAW files. A threshold shift is the vacuum step of a blank, which is the same stack with a layer of HfO₂, less this stack's.", "check_against_measurements": "This method missed its check: for six elements, differences between mean shifts were 0.32 V off, where 0.25 was allowed and predicting no change gives 0.44. That supports a large change's direction, and not its size. The other quantities are unchecked. Measured with Al alone, in other stacks: +40 mV for each 10¹⁴/cm² (Suarez-Segovia et al., IEEE Electron Device Letters), and +0.12 V for 0.56 nm of its oxide (Zheng et al., IEEE Transactions on Electron Devices, 2022). No measured shift was compared for Ge.", "limits": "There is no silicon channel, gate metal or fixed charge, and the layer was put at the interface by hand. The potentials have no explicit long-range electrostatics. PET-MAD's energies favour large dipoles more than r²SCAN's do, so it probably exaggerates differences between layers. The slab's free faces can set its gap. The melt's height is fixed by an assumed volume for each oxide, which the added thickness mostly repeats.", "note": "This is one small glass. Its step scatters from glass to glass by 0.6 to 1.2 V, depending on the layer, so only the mean of many is a prediction. A state's shares are as the DFT code divides it among the atoms, and another division would give other shares.", "zero_of_the_shifts": "The blank only adds HfO₂ to HfO₂, which should shift nothing, yet its vacuum step lies 0.26 ± 0.05 V from that of the stack with no layer, for an unknown cause. So the zero of these shifts is unsure by about that much, and those from the blank were mostly more negative than the measured ones.", "threshold_shift_of_all_cells_V": {"mean": 0.224, "standard_error": 0.083, "cells": 125, "mean_from_the_stack_with_no_layer": 0.476}, "r2SCAN": {"vacuum_step_hafnia_less_silica_eV": -3.24, "slab_gap_eV": 3.065, "highest_filled_state_shares": {"O": 0.96, "Si": 0.03, "Hf": 0.0, "Al": 0.01, "Ge": 0.0}, "lowest_empty_state_shares": {"O": 0.41, "Si": 0.0, "Hf": 0.53, "Al": 0.0, "Ge": 0.06}, "threshold_shift_V": 1.67, "largest_force_left_eV_per_angstrom": 0.106, "dopants": {"Al": {"effective_coordination_number": 4.08, "oxygen_bond_angstrom": 1.78, "share_of_its_oxygens_on_Si": 0.37, "share_of_its_oxygens_on_Hf": 0.58}, "Ge": {"effective_coordination_number": 4.4, "oxygen_bond_angstrom": 1.789, "share_of_its_oxygens_on_Si": 0.11, "share_of_its_oxygens_on_Hf": 0.89}}, "Si_O_Si_bridges": 43, "oxygens_on_one_Si": 10, "O_O_bonds": 0}, "structure_from_the_learned_potentials": {"cell_angstrom": [10.5, 10.5, 29.0], "elements": "O Si Si O O Si Si O O Si O O O O O O Si Si O O O O O Si O O O O O Si O O Si Si Si O O O O O Si O Si O O Si O Si O O O O O O Si Si Si O Si O Si O O O O O Si Si Si O O O O O O O Hf O O Hf Hf O Hf O Hf O O Hf O O O Hf O O Hf O Hf O O Hf O O O O Hf O O O Hf Hf O O O Hf O Hf O Hf O O O Hf O Hf O Hf O O O Hf O O Hf O O Hf O Hf O O O Hf O O O O O Al O O O O Al Al Al O Ge O O Al Al O O O Ge", "tags": "011101101001001000001100111100000101100011010011010001100011010011011000122121121211212112122221111211222212211222212111211221121211122122112122111111111111111111111", "positions_angstrom": [[3.617, 1.126, 7.561], [10.366, 2.443, 13.218], [7.799, 0.958, 12.029], [8.104, 1.17, 10.422], [2.63, 7.328, 5.734], [6.778, 4.624, 11.067], [1.556, 1.24, 10.994], [6.095, 4.151, 5.971], [6.794, 4.445, 12.645], [1.507, 3.139, 6.357], [9.418, 0.23, 6.188], [1.841, 8.22, 10.137], [2.141, 4.634, 6.118], [0.182, 6.115, 6.18], [6.187, 3.232, 10.386], [10.441, 2.784, 6.025], [6.279, 2.517, 6.162], [1.749, 6.162, 6.51], [7.219, 9.412, 7.04], [8.988, 1.961, 8.111], [2.267, 10.397, 11.517], [9.144, 1.515, 12.765], [2.459, 2.173, 5.46], [8.832, 9.543, 7.141], [4.184, 3.55, 12.728], [10.153, 9.765, 15.394], [8.306, 7.536, 10.937], [7.414, 7.682, 13.491], [9.32, 8.074, 6.745], [2.61, 7.685, 8.83], [4.846, 8.746, 6.501], [6.202, 2.205, 7.76], [6.778, 5.261, 6.962], [7.309, 8.296, 12.006], [9.443, 6.507, 7.116], [0.229, 1.062, 10.074], [6.542, 1.655, 12.731], [1.699, 2.822, 7.952], [9.465, 6.393, 8.748], [7.808, 2.2, 5.71], [2.029, 8.812, 11.632], [5.798, 5.834, 10.588], [3.26, 8.761, 6.278], [3.27, 8.05, 12.293], [5.09, 1.649, 5.445], [9.194, 1.832, 6.486], [2.739, 1.86, 10.091], [0.369, 5.428, 12.818], [9.324, 9.931, 8.639], [8.278, 4.913, 10.53], [3.969, 6.852, 9.144], [2.619, 8.9, 7.755], [6.53, 4.688, 8.462], [1.168, 2.124, 12.292], [3.248, 4.534, 13.558], [3.077, 2.262, 8.588], [6.088, 8.315, 7.407], [6.265, 6.781, 6.917], [9.152, 6.258, 10.371], [10.094, 4.031, 13.101], [3.602, 1.123, 5.93], [1.985, 5.163, 12.773], [8.343, 5.433, 6.617], [1.749, 6.509, 8.118], [7.709, 9.85, 12.155], [10.444, 6.043, 11.359], [5.746, 3.326, 8.839], [9.282, 0.917, 9.35], [5.322, 7.284, 10.106], [5.972, 8.356, 9.04], [3.092, 10.142, 5.427], [4.138, 3.494, 8.688], [1.427, 9.493, 19.812], [0.246, 7.85, 21.549], [0.295, 9.601, 23.504], [6.247, 7.839, 18.081], [1.66, 9.6, 22.029], [8.777, 7.438, 18.526], [4.067, 5.854, 16.682], [6.909, 2.593, 22.048], [0.11, 7.9, 19.207], [5.498, 0.848, 21.559], [0.629, 8.294, 14.469], [3.297, 8.104, 18.368], [9.501, 4.344, 23.14], [9.547, 9.777, 19.008], [8.353, 9.597, 23.569], [0.196, 4.28, 19.424], [2.576, 8.418, 14.899], [8.021, 4.343, 21.761], [1.762, 4.229, 18.118], [6.909, 6.094, 22.047], [3.096, 9.598, 23.563], [8.355, 6.097, 23.569], [1.66, 2.599, 22.026], [6.675, 9.64, 19.9], [4.988, 7.709, 19.564], [3.972, 5.847, 19.429], [7.097, 0.897, 18.006], [6.912, 9.595, 22.043], [6.593, 4.164, 17.868], [6.699, 2.607, 19.873], [5.539, 2.593, 23.52], [5.494, 4.342, 21.561], [1.659, 6.1, 22.029], [2.775, 7.85, 21.745], [6.531, 5.97, 19.812], [8.024, 7.845, 21.756], [9.499, 7.846, 23.139], [5.21, 4.167, 19.393], [9.073, 4.65, 18.229], [5.495, 7.839, 21.56], [8.354, 2.593, 23.573], [9.501, 0.846, 23.138], [5.54, 6.091, 23.52], [7.741, 9.348, 18.068], [0.244, 4.348, 21.548], [5.494, 0.809, 19.433], [5.09, 8.595, 14.828], [0.968, 7.382, 17.529], [0.296, 2.599, 23.505], [3.82, 10.118, 15.726], [4.122, 2.468, 19.824], [4.242, 4.347, 23.141], [5.539, 9.595, 23.51], [2.586, 6.142, 17.86], [2.872, 3.852, 14.978], [2.778, 0.847, 21.743], [9.414, 2.501, 19.672], [4.243, 7.846, 23.141], [4.371, 10.437, 17.691], [0.102, 6.44, 14.077], [0.209, 0.898, 19.357], [2.774, 4.352, 21.745], [0.295, 6.097, 23.506], [8.038, 2.7, 18.27], [0.249, 0.853, 21.547], [4.244, 0.846, 23.14], [4.077, 3.046, 17.491], [1.407, 2.66, 19.936], [8.026, 0.846, 21.753], [7.422, 6.078, 17.901], [3.097, 2.598, 23.556], [3.097, 6.1, 23.56], [6.724, 6.356, 15.925], [2.115, 0.913, 18.488], [5.597, 3.731, 15.071], [3.873, 7.687, 13.852], [7.619, 9.042, 16.186], [10.04, 1.47, 17.405], [0.719, 8.723, 12.602], [4.219, 5.941, 14.013], [5.257, 5.439, 15.447], [6.797, 8.009, 15.061], [2.75, 2.651, 18.615], [2.007, 0.364, 16.011], [0.31, 0.803, 15.891], [1.05, 6.126, 19.843], [5.756, 8.152, 11.453], [4.141, 2.885, 15.728], [5.815, 3.151, 13.268], [4.166, 9.728, 20.078], [4.45, 1.274, 15.097], [0.127, 2.128, 14.797], [2.964, 9.834, 18.796]]}, "structure_after_r2SCAN": {"cell_angstrom": [10.5, 10.5, 29.0], "elements": "O Si Si O O Si Si O O Si O O O O O O Si Si O O O O O Si O O O O O Si O O Si Si Si O O O O O Si O Si O O Si O Si O O O O O O Si Si Si O Si O Si O O O O O Si Si Si O O O O O O O Hf O O Hf Hf O Hf O Hf O O Hf O O O Hf O O Hf O Hf O O Hf O O O O Hf O O O Hf Hf O O O Hf O Hf O Hf O O O Hf O Hf O Hf O O O Hf O O Hf O O Hf O Hf O O O Hf O O O O O Al O O O O Al Al Al O Ge O O Al Al O O O Ge", "tags": "011101101001001000001100111100000101100011010011010001100011010011011000122121121211212112122221111211222212211222212111211221121211122122112122111111111111111111111", "positions_angstrom": [[3.617, 1.126, 7.561], [10.314, 2.269, 13.145], [7.788, 0.775, 11.967], [8.072, 1.054, 10.387], [2.63, 7.328, 5.734], [6.72, 4.596, 11.075], [1.553, 1.156, 10.964], [6.095, 4.151, 5.971], [6.623, 4.334, 12.645], [1.507, 3.139, 6.357], [9.418, 0.23, 6.188], [1.752, 8.171, 10.094], [2.141, 4.634, 6.118], [0.182, 6.115, 6.18], [6.169, 3.197, 10.386], [10.441, 2.784, 6.025], [6.279, 2.517, 6.162], [1.749, 6.162, 6.51], [7.219, 9.412, 7.04], [8.988, 1.961, 8.111], [2.18, 10.284, 11.531], [9.138, 1.283, 12.724], [2.459, 2.173, 5.46], [8.832, 9.543, 7.141], [4.039, 3.237, 12.478], [9.877, 9.479, 15.171], [8.261, 7.492, 10.823], [7.391, 7.36, 13.32], [9.32, 8.074, 6.745], [2.61, 7.685, 8.83], [4.846, 8.746, 6.501], [6.202, 2.205, 7.76], [6.778, 5.261, 6.962], [7.27, 8.167, 11.934], [9.443, 6.507, 7.116], [0.21, 1.059, 10.07], [6.513, 1.462, 12.623], [1.699, 2.822, 7.952], [9.465, 6.393, 8.748], [7.808, 2.2, 5.71], [1.949, 8.696, 11.596], [5.764, 5.817, 10.594], [3.26, 8.761, 6.278], [3.192, 7.892, 12.208], [5.09, 1.649, 5.445], [9.194, 1.832, 6.486], [2.747, 1.76, 10.072], [0.234, 5.215, 12.706], [9.324, 9.931, 8.639], [8.225, 4.87, 10.565], [3.969, 6.852, 9.144], [2.619, 8.9, 7.755], [6.53, 4.688, 8.462], [1.17, 2.02, 12.289], [3.08, 4.161, 13.342], [3.077, 2.262, 8.588], [6.088, 8.315, 7.407], [6.265, 6.781, 6.917], [9.107, 6.2, 10.321], [9.941, 3.829, 12.979], [3.602, 1.123, 5.93], [1.838, 4.912, 12.65], [8.343, 5.433, 6.617], [1.749, 6.509, 8.118], [7.725, 9.682, 12.184], [10.391, 5.939, 11.298], [5.746, 3.326, 8.839], [9.277, 0.902, 9.326], [5.309, 7.27, 10.075], [5.972, 8.356, 9.04], [3.092, 10.142, 5.427], [4.138, 3.494, 8.688], [1.192, 8.808, 19.538], [-0.031, 7.149, 21.252], [0.018, 8.9, 23.206], [6.03, 7.175, 17.803], [1.384, 8.898, 21.732], [8.549, 6.749, 18.321], [3.96, 5.275, 16.487], [6.632, 1.891, 21.75], [-0.108, 7.215, 18.913], [5.221, 0.146, 21.262], [0.477, 7.999, 14.393], [3.064, 7.439, 18.072], [9.224, 3.642, 22.842], [9.354, 9.108, 18.695], [8.076, 8.896, 23.272], [-0.041, 3.591, 19.113], [2.434, 7.93, 14.795], [7.744, 3.641, 21.463], [1.535, 3.548, 17.82], [6.632, 5.392, 21.75], [2.819, 8.896, 23.266], [8.078, 5.396, 23.272], [1.383, 1.897, 21.729], [6.4, 8.937, 19.641], [4.753, 7.029, 19.257], [3.696, 5.171, 19.158], [6.883, 0.22, 17.785], [6.636, 8.893, 21.746], [6.379, 3.507, 17.575], [6.426, 1.948, 19.587], [5.262, 1.892, 23.222], [5.217, 3.641, 21.264], [1.382, 5.398, 21.732], [2.498, 7.148, 21.448], [6.26, 5.291, 19.512], [7.747, 7.143, 21.458], [9.222, 7.144, 22.842], [4.944, 3.484, 19.045], [8.843, 3.975, 17.96], [5.218, 7.137, 21.263], [8.077, 1.891, 23.275], [9.224, 0.145, 22.841], [5.263, 5.39, 23.222], [7.531, 8.684, 17.862], [-0.033, 3.647, 21.25], [5.237, 0.136, 19.15], [4.963, 8.115, 14.677], [0.743, 6.724, 17.233], [0.02, 1.897, 23.207], [3.648, 9.656, 15.472], [3.863, 1.766, 19.524], [3.966, 3.645, 22.844], [5.262, 8.894, 23.213], [2.375, 5.466, 17.549], [2.706, 3.423, 14.737], [2.501, 0.146, 21.446], [9.151, 1.833, 19.455], [3.966, 7.144, 22.844], [4.137, 9.835, 17.449], [-0.065, 6.174, 13.992], [-0.037, 0.24, 19.072], [2.497, 3.65, 21.448], [0.018, 5.396, 23.208], [7.814, 2.038, 18.016], [-0.028, 0.151, 21.25], [3.967, 0.144, 22.842], [3.859, 2.485, 17.24], [1.17, 1.975, 19.641], [7.749, 0.144, 21.455], [7.215, 5.415, 17.619], [2.82, 1.897, 23.258], [2.82, 5.399, 23.263], [6.598, 5.823, 15.651], [1.86, 0.224, 18.194], [5.408, 3.277, 14.838], [3.714, 7.271, 13.702], [7.524, 8.447, 15.998], [9.848, 0.991, 17.196], [0.654, 8.524, 12.571], [4.061, 5.538, 13.825], [5.111, 4.971, 15.192], [6.662, 7.506, 14.848], [2.508, 1.974, 18.313], [1.808, -0.079, 15.67], [0.131, 0.467, 15.63], [0.803, 5.431, 19.548], [5.702, 8.128, 11.432], [3.965, 2.414, 15.454], [5.686, 2.912, 13.02], [3.912, 9.044, 19.801], [4.295, 0.804, 14.869], [0.043, 1.946, 14.738], [2.715, 9.151, 18.519]]}, "run_times": ["melt and quench of 2 cells with the learned potential PET-MAD, 64 runs (165 atoms): 2,256 to 6,742 s each on 4 vCPUs (AMD EPYC, Intel Xeon).", "r²SCAN relaxation, 128 runs (165 atoms): 96 to 715 s each on 16 vCPUs (AMD EPYC, Intel Xeon).", "HSE06 single point, 4 runs (165 atoms): 383 to 537 s each on 16 vCPUs (AMD EPYC)."]}